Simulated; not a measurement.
{"formula": "TiTa2Si2", "space_group": "P4/mbm", "property": "electric field gradients and quadrupole couplings", "method": {"name": "r²SCAN", "program": "dft", "known_error": "In our tests on 74 crystals, 83 quadrupole couplings of various elements lay typically 10% from the measured ones, and within 25% four times in five, though small ones can be far off."}, "notes": ["The gradients are for atoms at rest. Vzz is the tensor's principal value of largest size. A coupling is the size of eQVzz/h, for the isotope's tabulated quadrupole moment Q (Stone, IAEA, INDC(NDS)-0833, 2021).", "Spin–orbit coupling is left out, which can move the gradients at and beside Ta. In our tests it moved some heavy elements' by next to nothing, and Bi's in Bi₂Se₃ by over half."], "caution": "Some of these results are doubtful; see the notes after them.", "values": {"sites": {"Ti": {"Vzz_1e21_V_per_m2": -0.96, "asymmetry": 0.0, "Vzz_axis": "along c", "isotope": "49Ti", "quadrupole_coupling_size_MHz": 5.71, "highest_NQR_line_MHz": 1.22}, "Ta": {"Vzz_1e21_V_per_m2": -4.14, "asymmetry": 0.32, "isotope": "181Ta", "quadrupole_coupling_size_MHz": 318, "highest_NQR_line_MHz": 67.4}, "Si": {"Vzz_1e21_V_per_m2": 1.28, "asymmetry": 0.27}}}, "structure": {"cell": {"a": 6.625, "c": 3.496}, "sites": [["Ti", "2a", 0, 0, 0], ["Ta", "4h", 0.1721, 0.6721, 0.5], ["Si", "4g", 0.3725, 0.8725, 0]], "relaxed_in": "r²SCAN", "starting_structure": "a calculated one from the Open Quantum Materials Database"}, "ground_state": {"method": "r²SCAN", "program": "dft", "energy_above_hull_meV_per_atom": 5, "magnetic_order": "none"}, "notes_on_the_results": {"notes": ["At Ta and Si, a coarser mesh of k-points may change the gradient by up to a quarter, or by 0.04 × 10²¹ V/m² where it is small."]}, "run_times": {"this_property": ["r²SCAN single point with electric field gradients (10 atoms, 2,600 k-points): 13 s on 16 vCPUs (AMD EPYC).", "r²SCAN single point with electric field gradients (10 atoms, 1,176 k-points): 24 s on 4 vCPUs (AMD EPYC).", "Together these used 5.1 vCPU-minutes."]}}